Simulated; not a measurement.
{"formula": "Sr2Cu(AsO4)2", "space_group": "C2/m", "property": "magnetic ordering temperature, exchange couplings and magnons", "method": {"name": "r²SCAN+U (U = 3 eV on Cu) fit to collinear orders' energies, with a classical Monte Carlo", "program": "The DFT code and UppASD 6.0.2", "known_error": "Our tests had too few crystals with such spins to give its error."}, "notes": ["The couplings are from the energies of collinear orders, with the relaxed crystal held. 10 runs were made, in cells of up to 26 atoms. The k-meshes have 24 to 36 points.", "They are fitted to E = −Σ J e·e over pairs of unit vectors, so a positive J favours parallel spins. There are 5 couplings, out to 8.6 Å, which take in those of longer bonds. They have as many terms as there are energies, so nothing tests the fit.", "Without a U, this fit gave KCuF₃ five times its measured temperature, so with spins on Cu its temperatures may be far too high.", "The Curie–Weiss temperature is much rougher than an ordering temperature, and can have the wrong sign where couplings compete.", "A coupling's neighbours are the number of such pairs that an atom of its first site has, on average.", "With the same couplings, quantum spins S would have mean-field and Curie–Weiss temperatures (S + 1)/S times as large as these classical ones.", "With a U the couplings and magnons may still be too strong. Classical spins order too low, which can hide that in the temperature.", "The remaining notes are on the crystal's structure and ground state.", "In our tests on ten oxides and oxychlorides of divalent Cu, the gap in r²SCAN with a U missed measured ones by 0.4 eV on average, and was from 1.0 too narrow to 0.4 too wide.", "r²SCAN+U can choose the wrong magnetic order, or give one to a crystal that really has none."], "caution": "Some of these results are doubtful; see the notes after them.", "structure": {"cell": {"a": 11.82, "b": 5.257, "c": 6.8, "beta": 108.74}, "sites": [["Sr", "4i", 0.3314, 0, 0.276], ["Cu", "2a", 0, 0, 0], ["As", "4i", 0.3553, 0, 0.787], ["O", "4i", 0.2139, 0, 0.6262], ["O", "4i", 0.4519, 0, 0.6556], ["O", "8j", 0.1297, 0.244, 0.0508]], "relaxed_in": "r²SCAN+U (U = 3 eV on Cu)", "starting_structure": "a calculated one, made by putting other elements into a structure from the Materials Project or the Crystallography Open Database and relaxing it with the learned potential PET-OMat"}, "values": {"neel_temperature_K": null, "mean_field_temperature_K": 39, "curie_weiss_temperature_K": -40, "model_keeps_the_order": true, "magnon_bandwidth_meV": 20, "fastest_magnon_speed_km_per_s": 16, "mean_spins_with_what_they_induce_μB": {"Cu": 1.0}, "chief_couplings": [{"pair": "Cu–Cu", "distance_Å": 5.26, "neighbours": 2, "spins": "opposed", "J_meV": -4.99}, {"pair": "Cu–Cu", "distance_Å": 6.47, "neighbours": 4, "spins": "half opposed", "J_meV": -0.06}, {"pair": "Cu–Cu", "distance_Å": 6.8, "neighbours": 2, "spins": "parallel", "J_meV": 0.0}, {"pair": "Cu–Cu", "distance_Å": 7.89, "neighbours": 4, "spins": "half opposed", "J_meV": 0.0}, {"pair": "Cu–Cu", "distance_Å": 8.6, "neighbours": 4, "spins": "opposed", "J_meV": 0.0}]}, "ground_state": {"method": "r²SCAN+U", "program": "dft", "energy_above_hull_meV_per_atom": 9, "magnetic_order": "antiferromagnetic"}, "notes_on_the_results": {"notes": ["All of one atom's couplings add up to: Cu +9.97 meV. In such a sum each counts as positive where it favours this order. In the model, parallel spins lie 10 meV per spin above this order, with the structure held.", "This order isn't quite stable in the model, but cooling it in UppASD finds nothing that is lower by a thousandth of its energy.", "In a classical Monte Carlo (UppASD) it orders at 0.82 K, against 39 K in mean field. Its couplings of over a twentieth of the strongest join the spins only into chains. The Monte Carlo's figure then rests on what little holds the order together, and on the shape of the sample that was simulated, so it isn't given as a value. Whether and where the real crystal orders would also depend on quantum fluctuations and on the anisotropy, which is left out.", "The magnons are from linear spin-wave theory without anisotropy. The long waves' speed in the slowest direction couldn't be settled."]}, "run_times": {"this_property": ["r²SCAN+U single point, 10 runs (26 atoms, spin-polarised): from 9 s (30 k-points) to 17 s (36 k-points) on 16 vCPUs (AMD EPYC), summing to 2.2 min.", "UppASD, classical Heisenberg Monte Carlo temperature scan with the model's ground state and spin waves (2 spins and 16 couplings per cell, supercells of some thousands of spins): 41 s on 16 vCPUs (AMD EPYC).", "Together these used 46 vCPU-minutes."]}}